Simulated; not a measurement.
{"formula": "In12Bi3Sb", "space_group": "P4/mmm", "property": "relaxed structure and formation energy", "method": {"name": "r²SCAN+rVV10", "program": "dft"}, "notes": ["DFT took every step of the relaxation. No distortion of lower symmetry was looked for, except any that an order of spins or orbitals brings, so the crystal may be unstable against one.", "The values with spin–orbit coupling rest on a further run, with no atom moved. All the others leave it out.", "The hull is built from a list of measured and predicted phases of these elements, in the same method. Most of those were relaxed by a learned potential and then loosely by DFT, which in a few left the potential's cell as it was.", "Without spin–orbit coupling, which lowers free atoms of Tl, Pb, Bi and Po, the cohesive energy is too high.", "The states at the Fermi level are averaged over about 0.1 eV.", "A label such as In1 counts that element's sites, in the structure's order.", "The formation energy is relative to fcc In, rhombohedral Bi and rhombohedral Sb.", "Our list of phases has no other structure of this formula, so none was compared."], "caution": "Some of these results are doubtful; see the notes after them.", "values": {"formation_energy_eV_per_atom": 0.042, "energy_above_hull_meV_per_atom": 82, "cohesive_energy_eV_per_atom": 2.6, "band_gap_eV": 0.0, "states_at_fermi_level_per_eV_per_atom": 0.48, "unenhanced_sommerfeld_coefficient_mJ_per_K2_per_mol_of_atoms": 1.12, "density_g_per_cm3": 8.04, "volume_Å3_per_atom": 27.43, "magnetic_order": "none", "formation_energy_with_spin_orbit_eV_per_atom": 0.039, "band_gap_with_spin_orbit_eV": 0.0, "states_at_fermi_level_with_spin_orbit_per_eV_per_atom": 0.46, "dimensions_of_bonding": 3, "is_polar": false, "nearest_neighbours_Å": {"In–Bi": 3.28, "In–In": 3.28, "In–Sb": 3.28}, "neighbours": {"In1 and In3": "4 Bi at 3.28 Å and 8 In at 3.46 to 3.47 Å [cuboctahedron]", "In2": "4 Sb at 3.28 Å and 8 In at 3.39 Å [cuboctahedron]", "In4": "8 In (4 at 3.28 and 4 at 3.46 Å) and 4 Bi at 3.46 Å [cuboctahedron]", "In5": "8 In (4 at 3.28, 2 at 3.39 and 2 at 3.47 Å), 2 Sb at 3.39 Å and 2 Bi at 3.47 Å [cuboctahedron]", "Bi1 and Bi2": "12 In at 3.28 to 3.47 Å [cuboctahedron]", "Sb": "12 In (4 at 3.28 and 8 at 3.39 Å) [cuboctahedron]"}, "lowest_mixture_of_other_formulas": [{"formula": "In", "share_of_atoms": 0.5}, {"formula": "InBi", "space_group": "F-43m", "share_of_atoms": 0.375, "formation_energy_eV_per_atom": -0.04, "structure_is_from": "the Materials Project"}, {"formula": "InSb", "space_group": "F-43m", "share_of_atoms": 0.125, "formation_energy_eV_per_atom": -0.201, "structure_is_from": "the Materials Project"}], "energy_above_that_mixture_meV_per_atom": 82, "lower_form_from_a_second_start": {"space_group": "P4/mmm", "cell": {"a": 5.053, "c": 17.106}, "sites": [["In", "1a", 0, 0, 0], ["In", "1b", 0, 0, 0.5], ["In", "2g", 0, 0, 0.2528], ["In", "4i", 0, 0.5, 0.126], ["In", "4i", 0, 0.5, 0.3789], ["Bi", "1c", 0.5, 0.5, 0], ["Bi", "2h", 0.5, 0.5, 0.2517], ["Sb", "1d", 0.5, 0.5, 0.5]]}}, "structure": {"cell": {"a": 4.644, "c": 20.351}, "sites": [["In", "1a", 0, 0, 0], ["In", "1b", 0, 0, 0.5], ["In", "2g", 0, 0, 0.252], ["In", "4i", 0, 0.5, 0.126], ["In", "4i", 0, 0.5, 0.3788], ["Bi", "1c", 0.5, 0.5, 0], ["Bi", "2h", 0.5, 0.5, 0.252], ["Sb", "1d", 0.5, 0.5, 0.5]], "relaxed_in": "r²SCAN+rVV10", "before_relaxation": {"source": "a calculated one from the Alexandria database", "space_group": "P4/mmm", "cell": {"a": 4.611, "c": 21.723}, "sites": [["In", "1a", 0, 0, 0], ["In", "1b", 0, 0, 0.5], ["In", "2g", 0, 0, 0.2521], ["In", "4i", 0, 0.5, 0.126], ["In", "4i", 0, 0.5, 0.3777], ["Bi", "1c", 0.5, 0.5, 0], ["Bi", "2h", 0.5, 0.5, 0.2518], ["Sb", "1d", 0.5, 0.5, 0.5]]}}, "notes_on_the_results": {"notes": ["Started from a learned potential's guess instead, DFT relaxes the crystal into another form, with space group P4/mmm and 27.30 Å³ per atom, which is 6 meV per atom lower, and which the energy above the hull doesn't count.", "Neighbours in that form: In1 and In3 have 8 In at 3.32 to 3.33 Å and 4 Bi at 3.57 Å [cuboctahedron]. In2 has 8 In at 3.27 Å and 4 Sb at 3.57 Å [cuboctahedron]. In4 has 4 Bi at 3.32 Å and 8 In (2 at 3.32, 2 at 3.33 and 4 at 3.57 Å) [cuboctahedron]. In5 has 8 In (2 at 3.27, 2 at 3.32 and 4 at 3.57 Å), 2 Sb at 3.27 Å and 2 Bi at 3.33 Å [cuboctahedron]. Bi1 and Bi2 have 12 In at 3.32 to 3.57 Å [cuboctahedron]. Sb has 12 In (8 at 3.27 and 4 at 3.57 Å) [cuboctahedron].", "The other values and the later notes are of the crystal, and not of that form.", "The InBi in the mixture lies 13 meV per atom below a measured form, which is in space group P4/nmm (COD 9008957).", "No moments survive from a start with parallel spins."], "on_the_method": {"known_error": "On compounds with a large volume per atom in our tests, it missed measured formation enthalpies by 0.06 eV per atom and volumes by 1.7% on average. Its competing phases and elements may have used any of our builds. Put on one zero, their energies agreed within 0.13 meV per atom in nine of ten, but about one magnetic run in fifty ended in another state."}}, "run_times": {"relaxation_and_ground_state": ["The learned potential PET-MAD, first guess at the structure, which DFT may not use (16 atoms): 10 s on 4 vCPUs (Intel Xeon).", "r²SCAN+rVV10 single point, 4 runs (16 atoms): from 24 s (72 k-points, light settings) to 43 s (32 k-points, spin-polarised) on 4 vCPUs (Intel Xeon), summing to 2.3 min.", "r²SCAN+rVV10 single point, 2 runs (16 atoms, spin-polarised, light settings): 9 s (72 k-points) and 11 s (100 k-points) on 16 vCPUs (AMD EPYC).", "r²SCAN+rVV10 relaxation, 8 runs (16 atoms): from 11 s (32 k-points, 7 steps) to 29 s (484 k-points, 5 steps) on 16 vCPUs, summing to 2.8 min.", "r²SCAN+rVV10 single point with band energies (16 atoms, 98 k-points, bands at 75 k-points): 18 s on 16 vCPUs (AMD EPYC).", "r²SCAN+rVV10 single point with density of states (16 atoms, 50 k-points, 400-point k-mesh for the density of states): 10 s on 16 vCPUs (AMD EPYC).", "r²SCAN+rVV10+SOC single point with density of states (16 atoms, 50 k-points, 400-point k-mesh for the density of states): 44 s on 16 vCPUs (Intel Xeon).", "Together these used 78 vCPU-minutes."]}}